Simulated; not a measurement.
{"formula": "Si", "space_group": "Fd-3m", "property": "relaxed structure and ground state", "method": {"name": "rVV10", "program": "VASP 6.6.1", "in_general": "The crystal is relaxed with density functional theory in VASP, a plane-wave PAW code, using rVV10, a nonlocal van der Waals functional, with spin. DFT starts from a learned potential's guess (PET-MAD or PET-OMat) where that lies near the starting structure, and from the starting structure too where the guess goes far. A few collinear magnetic orders are tried wherever a moment survives, and the relaxation keeps the starting symmetry unless such an order lowers it. All this is at 0 K, for perfectly ordered crystals, without zero-point energy, spin–orbit coupling or a Hubbard U. VASP gives the energies, forces and stresses, and our own optimiser moves the atoms and the cell, with the stress corrected for the finite cutoff."}, "values": {"volume_Å3_per_atom": 20.69, "density_g_per_cm3": 2.25, "formation_energy_eV_per_atom": 0.0, "band_gap_eV": 0.7, "least_direct_gap_eV": 2.58, "magnetic_order": "none"}, "structure": {"origin_choice": 2, "cell": {"a": 5.49}, "sites": [["Si", "8a", 0.125, 0.125, 0.125]], "relaxed_in": "rVV10", "starting_structure": "a measured one from the Crystallography Open Database", "before_relaxation": {"space_group": "Fd-3m", "origin_choice": 2, "cell": {"a": 5.431}, "sites": [["Si", "8a", 0.125, 0.125, 0.125]]}}, "measured": ["Measured at an unlisted temperature: a = 5.431 Å (Nyman et al., Journal of the American Chemical Society, 2009; COD 4104917). The relaxed volume is 3.3% larger."], "notes_on_the_results": {"notes": ["Relaxed Si: space group Fd-3m, 2 atoms in the primitive cell, 20.69 Å³ per atom, 2.25 g/cm³", "Neighbours: Si has 4 Si at 2.38 Å [tetrahedron].", "Formation energy: 0.000 eV per atom, from Si (space group Fd-3m).", "Magnetism: no moments survive from a start with parallel spins.", "Band gap (rVV10): 0.70 eV, indirect, from Γ to a point near k = (0.86, 0, 0). The least direct gap is 2.58 eV, at L. Here k is in the reciprocal axes of the conventional cell."]}, "run_times": {"this_calculation": ["VASP, rVV10 single point, 2 runs (2 atoms): 6 s (5×5×5 k-mesh, spin-polarised, light settings) and 6 s (8×8×8 k-mesh) on 16 vCPUs (AMD EPYC).", "The learned potential PET-OMat, finite-difference Hessian to precondition DFT's relaxation (2 atoms): 12 s on 4 vCPUs (AMD EPYC).", "VASP, rVV10 relaxation (2 atoms, 6×6×6 k-mesh, 2 steps): 9 s on 16 vCPUs (AMD EPYC).", "VASP, rVV10 single point with band energies (2 atoms, 8×8×8 k-mesh, bands at 160 k-points): 21 s on 16 vCPUs (AMD EPYC).", "Together these used 12 vCPU-minutes."]}}